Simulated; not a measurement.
{"formula": "Yb5Sn3", "space_group": "P6_3/mcm", "property": "a calculation that gave no result", "of": {"calculation": "a Mössbauer calculation", "settings": {"element": "Sn"}}, "method": {"name": "a Mössbauer calculation, for the crystal as relaxed in r²SCAN", "program": "dft"}, "notes": ["The remaining notes are on the crystal's structure and ground state.", "r²SCAN binds trivalent Yb too weakly, by about 0.6 eV for each Yb atom beyond its usual error, and divalent YbCl₂ by 0.4, in our tests against measurement. It also puts Yb's filled 4f levels too high, which narrows the gap of a compound of divalent Yb or closes it."], "caution": "The crystal's structure or ground state is in some doubt; see the notes after the results.", "structure": {"cell": {"a": 9.1, "c": 6.723}, "sites": [["Yb", "4d", "1/3", "2/3", 0], ["Yb", "6g", 0.2756, 0, 0.25], ["Sn", "6g", 0.6225, 0, 0.25]], "relaxed_in": "r²SCAN", "starting_structure": "a calculated one from the Materials Project"}, "ground_state": {"method": "r²SCAN", "program": "dft", "energy_above_hull_meV_per_atom": 10, "magnetic_order": "ferrimagnetic", "kind_of_order_is_decided_in_this_method": false}, "notes_on_the_results": {"notes": ["It was stopped before it finished.", "The remaining notes are on the crystal's structure and ground state.", "The magnetic order is undecided, since the lowest states are too close to rank with confidence. DFT often gives a metal weak moments that the real one lacks, so this one's may not be real.", "Spin–orbit coupling takes the ground state's density of states at the Fermi level from 2.57 to 5.51 per eV per atom. So large a change may come from a sharp peak, and is then unreliable.", "Spin–orbit coupling takes the ground state's largest spin moment from 0.27 to 0.18 μB."]}, "run_times": {"this_calculation": ["r²SCAN single point with electric field gradients, with its SCF unconverged, 2 runs (16 atoms, 490 k-points, spin-polarised): 34 to 40 min each on 32 vCPUs.", "r²SCAN single point with electric field gradients, with its SCF unconverged (16 atoms, 288 k-points, spin-polarised): 1.7 h on 16 vCPUs (Intel Xeon).", "r²SCAN single point with electric field gradients, out of memory (16 atoms, 490 k-points, spin-polarised): 3 s on 32 vCPUs (AMD EPYC).", "Together these used 66 vCPU-hours."]}}